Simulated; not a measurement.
{"material": "amorphous Y₀.₈Si₀.₂O₁.₆ on monolayer WSe₂", "family": "amorphous insulators on monolayer channels", "design": {"channel": "WSe2", "host": "Y", "guest": "Si", "share": 0.2, "nitrogen": 0}, "what": "one periodic stack of amorphous Y₀.₈Si₀.₂O₁.₆ and monolayer WSe₂, with two interfaces", "formula": "W12Y36H8O76Se24Si9", "method": "A stack is periodic, with one perfect trigonal prismatic sheet of 12 formula units between the two faces of a film of the insulator. The film was melted and quenched alone by the learned potential PET-MAD, with every mass set to 25 u, and four hydrogens on each face, which extra anions balance (two H₂O in an oxide). Restraints kept it within 21 Å, the anions apart, and each hydrogen on an anion near its face. That potential, with D3's dispersion, laid the sheet on the film and set the stack's height. Then r²SCAN+rVV10 relaxed its atoms for up to about eight steps at Γ, and r²SCAN at one other k-point lined up the sheet and the film's middle by the potentials at their atoms. The insulator's edges are medians over 6 cells of the glass alone, which PET-MAD quenched and r²SCAN relaxed. They are from PBE0 with 1/ε∞ of exact exchange, in one snapshot of PET-MAD's zero-point and 300 K vibrations. The sheet is cut from the 2H crystal, as r²SCAN+rVV10 relaxes that. Its edges are the free sheet's in HSE06, each moved as spin–orbit coupling moves r²SCAN's. The code is our DFT code, but for the crystal, the spin–orbit shifts and the glass's ε∞, which are VASP's.", "check_against_measurements": {"summary": "This method failed its check, against 20 barriers for holes by photoemission on MoS₂ and WS₂ of one or more layers. A change of insulator was 1.31 eV off (root mean square), where 0.5 was allowed and predicting no change gives 1.28. The values were 1.0 eV off, and the worst, one each of TiO₂ and ZnO, 2.5 eV. Three changes of channel on silica were 0.95 eV off, against 0.57. Six conduction edges by internal photoemission were from 0.4 eV too low to 1.4 eV too high. These figures are from before hydrogen was tethered to the anions in the melt. The channel's gap, which the barrier for electrons subtracts, is unchecked, as are the density, the permittivity and the bonds.", "properties": {}}, "caveats": ["The barriers rest on the dipoles of the film's faces, which the potential and the assumed amount of hydrogen set, and the standard errors leave that out. The potential feels no long-range field, and nothing keeps a film unpolarised. So a stack's barriers are for the film's middle, between faces whose own can differ by 2 eV. An insulator that is grown on a sheet may meet it quite differently, and its screening of the sheet's gap isn't included.", "A stack has a gap if r²SCAN gives it over 0.3 eV at its one k-point. The others are averaged in, and the mean is unsound if they are the majority.", "By our own rule, a cell is partly crystallised if its cations' strongest Bragg peak is over half a perfect crystal's. Glassy ones have 0.15 to 0.4 of it, and some lie between.", "The hybrid's gaps of these glasses can miss those of real films by about 2 eV either way. Silica's is 9.9 eV against a measured 8.9 (Afanas'ev and Stesmans, 2000).", "The quick quench leaves defects in some films, such as molecules of water, or silicon with under four anions."], "this_stack": {"electron_barrier_ev": 2.836, "hole_barrier_ev": 1.671, "r2scan_gap_at_one_k_point_ev": 1.74}, "mean_of_all_stacks": {"electron_barrier_ev": 2.664, "hole_barrier_ev": 1.844, "percent_with_a_gap": 100.0}, "partly_crystallised": false, "strongest_bragg_peak_of_the_cations": 0.228, "closest_pair_across_without_hydrogen": {"atoms": "Se–O", "angstrom": 3.06}, "hydrogens_on_no_anion": 0, "oxygens_with_two_or_more_hydrogens": 0, "silicons_with_under_four_anions": 0, "quench_ps": 15.0, "structure_from_learned_potential": {"lattice_angstrom": [[11.424, 0.0, 0.0], [-5.712, 9.894, 0.0], [0.0, 0.0, 24.563]], "sites_fractional": [["W", 0.1701, 0.6765, 0.0616], ["Se", 0.8369, 0.3428, 0.9941], ["Se", 0.8368, 0.3432, 0.1294], ["W", 0.3369, 0.0093, 0.0616], ["Se", 0.0035, 0.6758, 0.9933], ["Se", 0.0034, 0.677, 0.1292], ["W", 0.1711, 0.1767, 0.0613], ["Se", 0.8351, 0.8415, 0.9936], ["Se", 0.8386, 0.8433, 0.1294], ["W", 0.3355, 0.5086, 0.0631], ["Se", 0.0034, 0.1761, 0.994], ["Se", 0.0037, 0.176, 0.1287], ["W", 0.5019, 0.8428, 0.0624], ["Se", 0.1712, 0.5098, 0.9943], ["Se", 0.1687, 0.5103, 0.1301], ["W", 0.503, 0.343, 0.0626], ["Se", 0.1706, 0.0096, 0.9934], ["Se", 0.1696, 0.009, 0.1284], ["W", 0.671, 0.6763, 0.063], ["Se", 0.3379, 0.3443, 0.9944], ["Se", 0.3361, 0.3418, 0.1301], ["W", 0.8366, 0.0085, 0.0615], ["Se", 0.5033, 0.6753, 0.9972], ["Se", 0.5035, 0.6768, 0.1306], ["W", 0.6699, 0.1772, 0.0616], ["Se", 0.3371, 0.8426, 0.9936], ["Se", 0.3355, 0.8428, 0.1298], ["W", 0.837, 0.5099, 0.0618], ["Se", 0.5028, 0.1771, 0.9948], ["Se", 0.5038, 0.1761, 0.1297], ["W", 0.0031, 0.8424, 0.0609], ["Se", 0.6687, 0.5096, 0.9952], ["Se", 0.671, 0.5094, 0.1303], ["W", 0.004, 0.344, 0.0618], ["Se", 0.669, 0.0088, 0.9943], ["Se", 0.6694, 0.0103, 0.1283], ["Y", 0.2284, 0.8389, 0.7102], ["Y", 0.9603, 0.3497, 0.7775], ["Si", 0.2561, 0.223, 0.4947], ["O", 0.7403, 0.0979, 0.5438], ["Y", 0.6815, 0.3576, 0.8095], ["Si", 0.6417, 0.5314, 0.7187], ["O", 0.2264, 0.2898, 0.2671], ["O", 0.8443, 0.5485, 0.3722], ["O", 0.991, 0.6663, 0.4762], ["O", 0.2466, 0.0067, 0.6407], ["O", 0.2132, 0.8359, 0.3158], ["O", 0.6913, 0.8086, 0.568], ["O", 0.7664, 0.0227, 0.4185], ["O", 0.9428, 0.3662, 0.6861], ["O", 0.4789, 0.9391, 0.5171], ["O", 0.0331, 0.0112, 0.69], ["Y", 0.3845, 0.3637, 0.6303], ["O", 0.1691, 0.6071, 0.5577], ["O", 0.4368, 0.6503, 0.5451], ["Y", 0.3956, 0.0569, 0.5658], ["Y", 0.6579, 0.1192, 0.4636], ["Y", 0.3266, 0.7395, 0.489], ["O", 0.2129, 0.8425, 0.5472], ["Y", 0.6015, 0.3968, 0.5352], ["Y", 0.0344, 0.092, 0.2529], ["O", 0.0342, 0.783, 0.7467], ["O", 0.6349, 0.6119, 0.4976], ["O", 0.7458, 0.7667, 0.382], ["Y", 0.4775, 0.1875, 0.6981], ["O", 0.7458, 0.2051, 0.7791], ["O", 0.0647, 0.2286, 0.7615], ["O", 0.0796, 0.7007, 0.6385], ["O", 0.2394, 0.0771, 0.5147], ["O", 0.4759, 0.5169, 0.3799], ["Si", 0.2411, 0.9785, 0.29], ["O", 0.5573, 0.1757, 0.8707], ["Si", 0.5797, 0.6485, 0.553], ["O", 0.3029, 0.2322, 0.4315], ["Y", 0.3877, 0.6316, 0.7018], ["Y", 0.9334, 0.0933, 0.5538], ["O", 0.8572, 0.0843, 0.6398], ["Si", 0.8587, 0.4142, 0.3824], ["Y", 0.6285, 0.9882, 0.736], ["Y", 0.2088, 0.4331, 0.5505], ["O", 0.1655, 0.4968, 0.4652], ["Y", 0.6753, 0.7475, 0.8129], ["O", 0.5887, 0.9942, 0.3008], ["O", 0.5149, 0.194, 0.4949], ["O", 0.8883, 0.8123, 0.8367], ["O", 0.2507, 0.45, 0.6405], ["O", 0.5909, 0.8247, 0.6707], ["Y", 0.5783, 0.1796, 0.3149], ["O", 0.784, 0.3016, 0.3374], ["O", 0.9926, 0.3201, 0.5668], ["Y", 0.3383, 0.3106, 0.346], ["O", 0.7897, 0.4127, 0.5664], ["O", 0.7712, 0.66, 0.6893], ["O", 0.1213, 0.9671, 0.2539], ["Y", 0.3257, 0.0478, 0.4288], ["O", 0.4197, 0.0021, 0.7462], ["O", 0.1236, 0.3096, 0.3847], ["Y", 0.3584, 0.045, 0.8281], ["O", 0.4779, 0.7402, 0.4277], ["O", 0.511, 0.7963, 0.7769], ["O", 0.8155, 0.5049, 0.8755], ["O", 0.1496, 0.1772, 0.6078], ["Y", 0.0617, 0.2522, 0.6739], ["O", 0.7897, 0.9198, 0.7528], ["Y", 0.6791, 0.5759, 0.3393], ["O", 0.2287, 0.8189, 0.8373], ["O", 0.4973, 0.5086, 0.6997], ["O", 0.5038, 0.7325, 0.3245], ["O", 0.3858, 0.0406, 0.2531], ["O", 0.32, 0.5052, 0.7783], ["O", 0.2701, 0.8229, 0.4218], ["O", 0.6693, 0.4044, 0.7063], ["Y", 0.9588, 0.478, 0.5118], ["O", 0.4692, 0.2539, 0.7849], ["Y", 0.9958, 0.6896, 0.8295], ["O", 0.5391, 0.3565, 0.3192], ["O", 0.3067, 0.2338, 0.6995], ["O", 0.9078, 0.9477, 0.4883], ["Y", 0.4122, 0.8594, 0.3476], ["O", 0.8167, 0.3486, 0.4442], ["Y", 0.7284, 0.9105, 0.3187], ["O", 0.508, 0.0649, 0.3918], ["Y", 0.8041, 0.8635, 0.6635], ["O", 0.2017, 0.097, 0.8194], ["O", 0.9554, 0.0394, 0.3301], ["O", 0.8196, 0.0034, 0.236], ["Si", 0.1444, 0.4544, 0.4005], ["O", 0.0272, 0.4898, 0.3806], ["O", 0.7371, 0.725, 0.2742], ["O", 0.993, 0.9238, 0.594], ["Si", 0.1176, 0.0301, 0.6343], ["O", 0.0898, 0.5065, 0.8481], ["Y", 0.0577, 0.7348, 0.3915], ["Y", 0.9943, 0.0838, 0.4137], ["O", 0.2317, 0.6661, 0.7372], ["Y", 0.0057, 0.9802, 0.7795], ["O", 0.1116, 0.2186, 0.4956], ["O", 0.0921, 0.9284, 0.4221], ["O", 0.5723, 0.5369, 0.5948], ["O", 0.5036, 0.6914, 0.872], ["O", 0.4931, 0.2558, 0.6064], ["Y", 0.5742, 0.9128, 0.5946], ["Y", 0.7945, 0.2498, 0.6169], ["O", 0.3011, 0.095, 0.3376], ["Y", 0.7024, 0.8173, 0.4573], ["O", 0.6522, 0.554, 0.7846], ["Y", 0.3138, 0.6718, 0.822], ["O", 0.3581, 0.3509, 0.532], ["O", 0.3426, 0.8064, 0.6277], ["Si", 0.1982, 0.7366, 0.5954], ["O", 0.5912, 0.0858, 0.6491], ["Y", 0.0381, 0.8623, 0.5108], ["Si", 0.4408, 0.6353, 0.3764], ["Y", 0.301, 0.3053, 0.7787], ["O", 0.8981, 0.5063, 0.7764], ["Y", 0.9136, 0.5722, 0.6948], ["O", 0.2772, 0.5722, 0.3681], ["H", 0.388, 0.9843, 0.2242], ["H", 0.7398, 0.7256, 0.2351], ["H", 0.7589, 0.0181, 0.2138], ["H", 0.2813, 0.3331, 0.2355], ["H", 0.0654, 0.4811, 0.8855], ["H", 0.6063, 0.1464, 0.8933], ["H", 0.4967, 0.649, 0.9066], ["H", 0.7798, 0.5085, 0.9105]]}, "structure_after_r2scan": {"lattice_angstrom": [[11.424, 0.0, 0.0], [-5.712, 9.894, 0.0], [0.0, 0.0, 24.563]], "sites_fractional": [["W", 0.2175, 0.7398, 0.0623], ["Se", 0.8862, 0.4075, 0.9948], ["Se", 0.8852, 0.4071, 0.1311], ["W", 0.3861, 0.0752, 0.0624], ["Se", 0.0511, 0.7393, 0.994], ["Se", 0.0525, 0.7413, 0.1309], ["W", 0.2185, 0.2402, 0.0625], ["Se", 0.8845, 0.9064, 0.9947], ["Se", 0.8887, 0.9085, 0.1308], ["W", 0.3859, 0.575, 0.0634], ["Se", 0.0514, 0.2403, 0.9948], ["Se", 0.0513, 0.2392, 0.1308], ["W", 0.552, 0.9071, 0.0628], ["Se", 0.2191, 0.5734, 0.9947], ["Se", 0.2184, 0.5745, 0.131], ["W", 0.5516, 0.4069, 0.064], ["Se", 0.2194, 0.0744, 0.994], ["Se", 0.2193, 0.0741, 0.1302], ["W", 0.7191, 0.7418, 0.064], ["Se", 0.3861, 0.4081, 0.9953], ["Se", 0.384, 0.4069, 0.1312], ["W", 0.8848, 0.0731, 0.0627], ["Se", 0.5535, 0.7415, 0.9957], ["Se", 0.552, 0.7417, 0.1319], ["W", 0.7185, 0.2416, 0.0626], ["Se", 0.3854, 0.9073, 0.9945], ["Se", 0.3846, 0.9067, 0.1298], ["W", 0.8861, 0.574, 0.0631], ["Se", 0.5525, 0.2432, 0.995], ["Se", 0.552, 0.2399, 0.1315], ["W", 0.0528, 0.907, 0.0621], ["Se", 0.7176, 0.5746, 0.9965], ["Se", 0.7195, 0.5739, 0.1316], ["W", 0.052, 0.4072, 0.0631], ["Se", 0.7182, 0.074, 0.9946], ["Se", 0.718, 0.0748, 0.13], ["Y", 0.2148, 0.8217, 0.7083], ["Y", 0.947, 0.3275, 0.7783], ["Si", 0.2422, 0.2044, 0.4947], ["O", 0.7275, 0.079, 0.5427], ["Y", 0.67, 0.3385, 0.8107], ["Si", 0.6296, 0.5121, 0.719], ["O", 0.2111, 0.273, 0.2671], ["O", 0.8333, 0.5324, 0.3704], ["O", 0.9802, 0.648, 0.4749], ["O", 0.2309, 0.9858, 0.6392], ["O", 0.2021, 0.8242, 0.3139], ["O", 0.6787, 0.7899, 0.5703], ["O", 0.7495, 0.0005, 0.4153], ["O", 0.9281, 0.3444, 0.6867], ["O", 0.4663, 0.9212, 0.516], ["O", 0.0184, 0.9907, 0.6896], ["Y", 0.3698, 0.3419, 0.6302], ["O", 0.1547, 0.588, 0.5566], ["O", 0.4254, 0.6345, 0.5451], ["Y", 0.3816, 0.0375, 0.5652], ["Y", 0.6427, 0.0996, 0.4633], ["Y", 0.3125, 0.722, 0.4882], ["O", 0.1986, 0.8236, 0.5456], ["Y", 0.5878, 0.3781, 0.5352], ["Y", 0.0186, 0.0772, 0.2535], ["O", 0.0192, 0.7594, 0.7449], ["O", 0.6243, 0.5955, 0.4985], ["O", 0.7324, 0.7484, 0.3825], ["Y", 0.4696, 0.17, 0.6981], ["O", 0.7305, 0.1855, 0.7809], ["O", 0.0494, 0.2041, 0.7614], ["O", 0.0644, 0.68, 0.6375], ["O", 0.2253, 0.0585, 0.5142], ["O", 0.4645, 0.5018, 0.3791], ["Si", 0.2284, 0.9668, 0.2883], ["O", 0.5398, 0.155, 0.8729], ["Si", 0.5671, 0.6308, 0.5538], ["O", 0.2892, 0.2149, 0.4313], ["Y", 0.3714, 0.6085, 0.6999], ["Y", 0.92, 0.0743, 0.5538], ["O", 0.843, 0.0652, 0.6395], ["Si", 0.8479, 0.3979, 0.3806], ["Y", 0.6128, 0.9666, 0.7366], ["Y", 0.1959, 0.4154, 0.5502], ["O", 0.1536, 0.4792, 0.4643], ["Y", 0.6587, 0.728, 0.8132], ["O", 0.5778, 0.9813, 0.2986], ["O", 0.501, 0.1755, 0.4941], ["O", 0.8744, 0.7989, 0.836], ["O", 0.2372, 0.4304, 0.6403], ["O", 0.5731, 0.8034, 0.6717], ["Y", 0.5684, 0.1676, 0.3148], ["O", 0.7758, 0.2879, 0.3343], ["O", 0.9795, 0.3014, 0.5669], ["Y", 0.3245, 0.295, 0.3463], ["O", 0.776, 0.392, 0.5646], ["O", 0.7578, 0.6402, 0.6892], ["O", 0.1117, 0.9563, 0.25], ["Y", 0.312, 0.0306, 0.4281], ["O", 0.4061, 0.982, 0.7456], ["O", 0.1106, 0.2912, 0.3844], ["Y", 0.3451, 0.0234, 0.8269], ["O", 0.4645, 0.7229, 0.4276], ["O", 0.5, 0.7801, 0.7815], ["O", 0.8047, 0.4924, 0.8764], ["O", 0.1358, 0.158, 0.6079], ["Y", 0.0471, 0.2327, 0.6736], ["O", 0.7731, 0.9001, 0.752], ["Y", 0.6674, 0.5603, 0.3384], ["O", 0.2114, 0.7957, 0.8378], ["O", 0.4835, 0.4857, 0.7005], ["O", 0.4929, 0.7188, 0.3244], ["O", 0.3774, 0.0339, 0.2537], ["O", 0.3012, 0.4826, 0.7752], ["O", 0.2584, 0.8065, 0.42], ["O", 0.6591, 0.3858, 0.7075], ["Y", 0.9456, 0.4586, 0.5106], ["O", 0.4587, 0.2352, 0.785], ["Y", 0.9804, 0.6786, 0.8276], ["O", 0.5264, 0.3408, 0.3197], ["O", 0.2959, 0.212, 0.6995], ["O", 0.8933, 0.9297, 0.4875], ["Y", 0.4006, 0.8457, 0.346], ["O", 0.8035, 0.3305, 0.442], ["Y", 0.7175, 0.8956, 0.3208], ["O", 0.4948, 0.0493, 0.3904], ["Y", 0.7888, 0.8433, 0.6631], ["O", 0.1897, 0.0757, 0.8172], ["O", 0.9453, 0.0186, 0.3304], ["O", 0.8039, 0.002, 0.2369], ["Si", 0.1328, 0.4369, 0.3997], ["O", 0.0161, 0.473, 0.3795], ["O", 0.7291, 0.7148, 0.274], ["O", 0.9779, 0.9045, 0.5932], ["Si", 0.1024, 0.0098, 0.6337], ["O", 0.081, 0.4698, 0.8491], ["Y", 0.0458, 0.7182, 0.3905], ["Y", 0.9841, 0.064, 0.414], ["O", 0.2231, 0.6518, 0.7358], ["Y", 0.9908, 0.9701, 0.7789], ["O", 0.0978, 0.2, 0.4955], ["O", 0.0785, 0.9105, 0.4222], ["O", 0.5568, 0.5171, 0.5952], ["O", 0.4792, 0.6494, 0.8732], ["O", 0.481, 0.2367, 0.6062], ["Y", 0.5591, 0.8931, 0.5948], ["Y", 0.7816, 0.2308, 0.6162], ["O", 0.2806, 0.079, 0.3374], ["Y", 0.6877, 0.7996, 0.4575], ["O", 0.641, 0.5361, 0.785], ["Y", 0.2961, 0.6465, 0.8209], ["O", 0.3447, 0.3318, 0.5321], ["O", 0.3282, 0.7899, 0.6256], ["Si", 0.1827, 0.7177, 0.594], ["O", 0.5783, 0.0666, 0.6486], ["Y", 0.0228, 0.8423, 0.5103], ["Si", 0.4285, 0.6198, 0.376], ["Y", 0.2914, 0.2865, 0.7778], ["O", 0.8882, 0.4859, 0.7782], ["Y", 0.9021, 0.5527, 0.6961], ["O", 0.2648, 0.5543, 0.3666], ["H", 0.3871, 0.9778, 0.2268], ["H", 0.7243, 0.7114, 0.235], ["H", 0.7393, 0.033, 0.2342], ["H", 0.2651, 0.3276, 0.2369], ["H", 0.0322, 0.4668, 0.8817], ["H", 0.5928, 0.1244, 0.8922], ["H", 0.4628, 0.5837, 0.9011], ["H", 0.7649, 0.5082, 0.9081]]}, "definitions": "The barrier for holes is the channel's valence edge less the insulator's, and that for electrons is the insulator's conduction edge less the channel's. By our own rule, the glass's valence edge passes over one filled level for every 20 anions, which in oxides usually puts it 0.2 to 0.7 eV under the highest, and with nitrogen can put it further. Its conduction edge passes over up to as many empty levels that are spread over fewer than ten atoms.", "run_times": ["r²SCAN and HSE06 on the channel in our DFT code, 2 runs (3 to 12 atoms): 24 to 45 s each on 16 vCPUs (AMD EPYC, Intel Xeon).", "melt, quench and vibrations of the glass with PET-MAD, 6 runs (104 atoms): 2,905 to 3,006 s each on 4 vCPUs (AMD EPYC).", "r²SCAN relaxation of the glass in our DFT code, 6 runs (104 atoms): 149 to 583 s each on 16 vCPUs (AMD EPYC, Intel Xeon).", "levels of the glass in our DFT code, once with HSE06 and twice with dielectric-dependent PBE0, 6 runs (104 atoms): 224 to 432 s each on 16 vCPUs (AMD EPYC, Intel Xeon).", "melt and quench of the film with PET-MAD, 16 runs (129 atoms): 1,687 to 2,812 s each on 4 vCPUs (AMD EPYC).", "relaxation of the sheet on the film with PET-MAD and D3, 16 runs (165 atoms): 199 to 352 s each on 4 vCPUs (Intel Xeon).", "r²SCAN+rVV10 relaxation of the stack in our DFT code, 16 runs (165 atoms): 76 to 188 s each on 16 vCPUs (AMD EPYC)."]}